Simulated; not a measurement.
{"material": "ZrO2 with N on 1.56% of the anion sites and F on 1.56% of the anion sites, stress-free", "wanted": "its permittivity, stiffness and piezoelectric constants", "series": ["Fluorite oxides with 1 N on anion sites and 1 F on anion sites, in a cell of 32 formula units, stress-free: the host changes", "ZrO2 with 1 N on anion sites and 1 X on anion sites, in a cell of 32 formula units, stress-free: the element X changes", "ZrO2 with n N on anion sites and n F on anion sites, in a cell of 32 formula units, stress-free: the number n changes"], "method": "Plane-wave PAW DFT in our DFT code, at 0 K, in a neutral periodic cell of 32 formula units, Zr32O62NF, with a smooth cutoff centred at 570 eV (510 in HSE06). Structures were searched with the learned potential PET-MAD, and relaxed on the forces of r²SCAN+rVV10. Vacancies and guest anions are on the lowest sites that a search of each stress-free phase found. The search for the tetragonal phase leans against forms in which Hf and Zr lose their eighth bond, so such a form can lie lower. The cell's edges are relaxed and its angles held, but for the monoclinic one. Values in r²SCAN, PBEsol, LDA and HSE06 are each relaxed again in that functional, on its own lattice. Gaps are between the last filled and the first empty level on four k-points that include Γ, after a search for lower electronic states. Optical permittivities and Born charges are by perturbation theory, on k-points that our DFT code refines. The ions' harmonic response, the stiffness and the Berry phases are by finite differences on the k-point (¼, ¼, ¼), and in HSE06 on those four points.", "definitions": "Permittivities are relative and at fixed strain, stiffnesses are at fixed field, and piezoelectric constants are the proper ones. All are those of one domain, with no part from moving walls, hopping defects or a change of phase. Axes 1, 2 and 3 are x, y and z, which lie along or near each cell's a, b and c. In the polar phase a is the long axis, and c points along the polarisation as counted from the fluorite structure. The tetragonal phase has a cell like the fluorite's, and its fourfold axis is that of its largest shift, which is usually a. d33f is along c, with the plane across it clamped. A mean is a third of the trace. The effective polar frequency is that at which one vibration with all the Born charges' strength would give the ions' part of the permittivity. The shifts are means along axis 3, for a field or a strain along it, and linearity is tested only there. Coordinations are Hoppe's effective ones.", "known_errors": ["Mean errors of r²SCAN+rVV10 against measurements at room temperature, with marks that were set beforehand: monoclinic and polar fluorites' static permittivity, 17% on 4 values (mark 25%); bulk yttria-stabilised zirconia's static permittivity, 21% on 4 values (mark 20%) and 44% on 1 change with doping, which misses; doped tetragonal and cubic films' static permittivity, 41% on 6 values (mark 25%), which misses; yttria-stabilised zirconia's optical permittivity, 9% on 1 value (mark 10%).", "For HfO2 and its alloys alone, the sizes were off by these amounts: static permittivity −31 to +145% (8 values).", "For ZrO2 and its alloys alone, the sizes were off by these amounts: static permittivity −11 to +27% (6 values); optical permittivity +9% (1 value).", "Laboratories differ by up to about half on these permittivities. Stiffnesses, piezoelectric constants, strained films and uncompensated vacancies weren't checked against measurements.", "Against denser k-meshes, in one or two doped cells, the semilocal permittivities, stiffnesses and e33 moved by 0.2% at most, and the shears' e by under 2%, but the one k-point splits tetragonal HfO2's two equal principal values by up to 6%.", "In 16 polar cells VASP, along our DFT code's patterns of shifts, differed on average by 2.9% in the ions' part of ε33, 3.7% in e33 and 0.6% in C33.", "In 3 doped hafnias, the standard deviation between two or three quasi-random arrangements was 0 to 2% in the monoclinic phase's mean static permittivity, 1 to 5% in the polar one's, 18 to 39% in the tetragonal one's and 7 to 43% in e33.", "In 5 doped zirconias, the standard deviation between two or three quasi-random arrangements was 0 to 1% in the monoclinic phase's mean static permittivity, 1 to 10% in the polar one's, 2 to 7% in the tetragonal one's and 3 to 32% in e33."], "phases": {"polar orthorhombic (Pca2₁)": {"mean_static_permittivity": {"r²SCAN+rVV10": 24.7, "r²SCAN": 25.5, "PBEsol": 26.1, "LDA": 24.3, "HSE06": 24.5}, "static_permittivity_11_22_33": {"r²SCAN+rVV10": [21.3, 26.3, 26.6], "r²SCAN": [21.8, 27.3, 27.5], "PBEsol": [22.6, 28.2, 27.4], "LDA": [21.2, 26.2, 25.5], "HSE06": [20.9, 26.1, 26.4]}, "mean_optical_permittivity": {"r²SCAN+rVV10": 5.08, "r²SCAN": 5.05, "PBEsol": 5.54, "LDA": 5.52, "HSE06": 4.7}, "e33_C_per_m2": {"r²SCAN+rVV10": -1.5, "r²SCAN": -1.33, "PBEsol": -1.4, "LDA": -1.61, "HSE06": -1.27}, "e31_C_per_m2": {"r²SCAN+rVV10": -1.6, "r²SCAN": -1.86, "PBEsol": -1.5, "LDA": -1.15, "HSE06": -1.94}, "e32_C_per_m2": {"r²SCAN+rVV10": -1.82, "r²SCAN": -1.82, "PBEsol": -1.72, "LDA": -1.64, "HSE06": -1.73}, "e15_C_per_m2": {"r²SCAN+rVV10": -0.26, "r²SCAN": -0.31, "PBEsol": -0.26, "LDA": -0.19, "HSE06": -0.33}, "e24_C_per_m2": {"r²SCAN+rVV10": 0.7, "r²SCAN": 0.7, "PBEsol": 0.74, "LDA": 0.74, "HSE06": 0.61}, "d33_pm_per_V": {"r²SCAN+rVV10": -2.2, "r²SCAN": -1.5, "PBEsol": -2.1, "LDA": -3.0, "HSE06": -1.3}, "d31_pm_per_V": {"r²SCAN+rVV10": -2.4, "r²SCAN": -3.7, "PBEsol": -2.3, "LDA": -0.7, "HSE06": -4.1}, "d32_pm_per_V": {"r²SCAN+rVV10": -3.1, "r²SCAN": -2.9, "PBEsol": -3.0, "LDA": -2.8, "HSE06": -2.5}, "d15_pm_per_V": {"r²SCAN+rVV10": -2.9, "r²SCAN": -3.7, "PBEsol": -3.1, "LDA": -2.0, "HSE06": -4.0}, "d24_pm_per_V": {"r²SCAN+rVV10": 8.0, "r²SCAN": 8.3, "PBEsol": 9.2, "LDA": 8.7, "HSE06": 6.9}, "d33f_pm_per_V": {"r²SCAN+rVV10": -3.94, "r²SCAN": -3.46, "PBEsol": -3.8, "LDA": -4.23, "HSE06": -3.17}, "C11_C22_C33_GPa": {"r²SCAN+rVV10": [378, 388, 380], "r²SCAN": [357, 387, 384], "PBEsol": [367, 375, 369], "LDA": [404, 394, 380], "HSE06": [355, 403, 400]}, "C23_C13_C12_GPa": {"r²SCAN+rVV10": [128, 111, 147], "r²SCAN": [128, 104, 137], "PBEsol": [127, 113, 146], "LDA": [136, 129, 166], "HSE06": [132, 101, 136]}, "C44_C55_C66_GPa": {"r²SCAN+rVV10": [86, 89, 124], "r²SCAN": [85, 83, 119], "PBEsol": [81, 84, 118], "LDA": [85, 92, 128], "HSE06": [88, 82, 120]}, "Hill_bulk_and_shear_moduli_GPa": {"r²SCAN+rVV10": [213, 109], "r²SCAN": [207, 106], "PBEsol": [209, 103], "LDA": [226, 109], "HSE06": [210, 108]}, "gap_eV": {"r²SCAN+rVV10": 4.15, "r²SCAN": 4.17, "PBEsol": 3.68, "LDA": 3.67, "HSE06": 5.25}, "lattice_constants_A": {"r²SCAN+rVV10": [5.271, 5.065, 5.091], "r²SCAN": [5.287, 5.076, 5.105], "PBEsol": [5.257, 5.055, 5.079], "LDA": [5.214, 5.02, 5.039], "HSE06": [5.269, 5.061, 5.091]}, "what_explains_them_in_r²SCAN+rVV10": {"volume_per_cation_site_A3": 33.98, "density_g_per_cm3": 6.023, "by_element": {"Zr": {"coordination": 6.7, "bond_A": 2.148, "bader_charge_e": 2.68, "mean_born_charge_e": 5.36, "shift_against_O_pm_per_MV_per_cm": 0.88, "shift_against_O_pm_per_percent_of_strain": -1.13}, "O": {"coordination": 3.4, "bond_A": 2.146, "bader_charge_e": -1.35, "mean_born_charge_e": -2.69}, "N": {"coordination": 3.9, "bond_A": 2.12, "bader_charge_e": -1.67, "mean_born_charge_e": -3.26, "shift_against_O_pm_per_MV_per_cm": 0.54, "shift_against_O_pm_per_percent_of_strain": -0.96}, "F": {"coordination": 3.0, "bond_A": 2.256, "bader_charge_e": -0.82, "mean_born_charge_e": -1.62, "shift_against_O_pm_per_MV_per_cm": -0.61, "shift_against_O_pm_per_percent_of_strain": 0.74}}, "largest_shear_stress_that_the_held_shape_leaves_GPa": 0.5, "anions'_mean_polar_shift_A": 0.286, "vacancies'_and_guest_anions'_sites": [{"what": "N", "bonded_sites": ["Zr", "Zr", "Zr", "Zr"]}, {"what": "F", "bonded_sites": ["Zr", "Zr", "Zr"]}], "effective_polar_frequency_per_cm": 308, "ions'_part_of_the_permittivity_33": {"linear": 21.6, "between fields of ±1 MV/cm": 21.7}, "with_the_ions_clamped": {"e33_C_per_m2": 0.64, "C33_GPa": 423}, "ions'_part_of_e33_C_per_m2": {"linear": -2.14, "between strains of ±0.5%": -2.14}}}, "tetragonal (P4₂/nmc)": {"mean_static_permittivity": {"r²SCAN+rVV10": 50.4, "r²SCAN": 60.8, "PBEsol": 54.0, "LDA": 40.5, "HSE06": 56.8}, "static_permittivity's_principal_values": {"r²SCAN+rVV10": [18.6, 64.0, 68.6], "r²SCAN": [18.5, 78.3, 85.6], "PBEsol": [20.0, 68.3, 73.6], "LDA": [20.6, 49.1, 51.9], "HSE06": [18.7, 70.6, 81.1]}, "mean_optical_permittivity": {"r²SCAN+rVV10": 5.12, "r²SCAN": 5.09, "PBEsol": 5.6, "LDA": 5.62, "HSE06": 4.75}, "Hill_bulk_and_shear_moduli_GPa": {"r²SCAN+rVV10": [191, 75]}, "gap_eV": {"r²SCAN+rVV10": 4.16, "r²SCAN": 4.17, "PBEsol": 3.64, "LDA": 3.57, "HSE06": 5.21}, "lattice_constants_A": {"r²SCAN+rVV10": [5.203, 5.087, 5.087], "r²SCAN": [5.229, 5.098, 5.098], "PBEsol": [5.181, 5.074, 5.074], "LDA": [5.113, 5.036, 5.036], "HSE06": [5.206, 5.08, 5.08]}, "share_of_Hf_and_Zr_with_eight_bonds_of_those_that_vacancies_allow": {"r²SCAN+rVV10": 1.0, "r²SCAN": 1.0, "PBEsol": 1.0, "LDA": 1.0, "HSE06": 1.0}, "what_explains_them_in_r²SCAN+rVV10": {"volume_per_cation_site_A3": 33.65, "density_g_per_cm3": 6.082, "by_element": {"Zr": {"coordination": 6.7, "bond_A": 2.156, "bader_charge_e": 2.69, "mean_born_charge_e": 5.43, "shift_against_O_pm_per_MV_per_cm": 2.44}, "O": {"coordination": 3.3, "bond_A": 2.156, "bader_charge_e": -1.35, "mean_born_charge_e": -2.72}, "N": {"coordination": 3.8, "bond_A": 2.114, "bader_charge_e": -1.69, "mean_born_charge_e": -3.34, "shift_against_O_pm_per_MV_per_cm": 1.73}, "F": {"coordination": 3.2, "bond_A": 2.286, "bader_charge_e": -0.82, "mean_born_charge_e": -1.69, "shift_against_O_pm_per_MV_per_cm": -3.15}}, "largest_shear_stress_that_the_held_shape_leaves_GPa": 0.2, "anions'_mean_tetragonal_shift_along_a_b_c_A": [0.26, 0.0, 0.0], "vacancies'_and_guest_anions'_sites": [{"what": "N", "bonded_sites": ["Zr", "Zr", "Zr", "Zr"]}, {"what": "F", "bonded_sites": ["Zr", "Zr", "Zr", "Zr"]}], "effective_polar_frequency_per_cm": 205, "ions'_part_of_the_permittivity_33": {"linear": 61.0, "between fields of ±1 MV/cm": 60.8}}}, "monoclinic (P2₁/c)": {"mean_static_permittivity": {"r²SCAN+rVV10": 19.6, "r²SCAN": 19.9, "PBEsol": 20.4, "LDA": 19.3, "HSE06": 19.1}, "static_permittivity's_principal_values": {"r²SCAN+rVV10": [16.2, 20.6, 21.9], "r²SCAN": [16.6, 20.9, 22.3], "PBEsol": [16.9, 21.4, 23.0], "LDA": [16.0, 20.2, 21.8], "HSE06": [16.3, 19.9, 21.2]}, "mean_optical_permittivity": {"r²SCAN+rVV10": 4.9, "r²SCAN": 4.87, "PBEsol": 5.32, "LDA": 5.31, "HSE06": 4.53}, "Hill_bulk_and_shear_moduli_GPa": {"r²SCAN+rVV10": [178, 92]}, "gap_eV": {"r²SCAN+rVV10": 3.91, "r²SCAN": 3.97, "PBEsol": 3.45, "LDA": 3.4, "HSE06": 5.03}, "lattice_constants_A": {"r²SCAN+rVV10": [5.306, 5.141, 5.226], "r²SCAN": [5.34, 5.164, 5.22], "PBEsol": [5.304, 5.138, 5.208], "LDA": [5.252, 5.096, 5.178], "HSE06": [5.327, 5.158, 5.197]}, "what_explains_them_in_r²SCAN+rVV10": {"angles_deg": [90.0, 90.0, 99.3], "volume_per_cation_site_A3": 35.16, "density_g_per_cm3": 5.82, "by_element": {"Zr": {"coordination": 6.7, "bond_A": 2.143, "bader_charge_e": 2.68, "mean_born_charge_e": 5.28, "shift_against_O_pm_per_MV_per_cm": 0.56}, "O": {"coordination": 3.4, "bond_A": 2.143, "bader_charge_e": -1.34, "mean_born_charge_e": -2.65}, "N": {"coordination": 3.9, "bond_A": 2.128, "bader_charge_e": -1.69, "mean_born_charge_e": -3.25, "shift_against_O_pm_per_MV_per_cm": 0.12}, "F": {"coordination": 2.9, "bond_A": 2.223, "bader_charge_e": -0.81, "mean_born_charge_e": -1.61, "shift_against_O_pm_per_MV_per_cm": -0.08}}, "largest_shear_stress_that_the_held_shape_leaves_GPa": 0.3, "vacancies'_and_guest_anions'_sites": [{"what": "N", "bonded_sites": ["Zr", "Zr", "Zr", "Zr"]}, {"what": "F", "bonded_sites": ["Zr", "Zr", "Zr"]}], "effective_polar_frequency_per_cm": 351, "ions'_part_of_the_permittivity_33": {"linear": 15.6, "between fields of ±1 MV/cm": 15.6}}}}, "changes": {"from": "ZrO2, stress-free", "the polar phase's mean static permittivity": {"r²SCAN+rVV10": -0.3, "r²SCAN": -0.3, "PBEsol": -0.3, "LDA": -0.2, "HSE06": -0.3, "methods_agree_on_the_sign": "too close to tell"}, "the polar phase's e33, in C/m²": {"r²SCAN+rVV10": 0.16, "r²SCAN": 0.15, "PBEsol": 0.16, "LDA": 0.17, "HSE06": 0.14, "methods_agree_on_the_sign": "yes"}, "the polar phase's d33 with its plane clamped, in pm/V": {"r²SCAN+rVV10": 0.49, "r²SCAN": 0.44, "PBEsol": 0.49, "LDA": 0.53, "HSE06": 0.39, "methods_agree_on_the_sign": "yes"}, "the tetragonal phase's mean static permittivity": {"r²SCAN+rVV10": 1.7, "r²SCAN": 4.0, "PBEsol": 2.5, "LDA": 0.3, "HSE06": 4.5, "methods_agree_on_the_sign": "too close to tell"}, "the monoclinic phase's mean static permittivity": {"r²SCAN+rVV10": -0.2, "r²SCAN": -0.2, "PBEsol": -0.2, "LDA": -0.2, "HSE06": -0.1, "methods_agree_on_the_sign": "too close to tell"}}, "r²SCAN+rVV10_structure_of_the_polar_phase": {"cell_A": [[10.543, 0.0, 0.0], [0.0, 10.13, 0.0], [0.0, 0.0, 10.182]], "fractional_positions": {"Zr": "0.9848 0.9927 0.9987; 0.9846 0.9910 0.5010; 0.0147 0.7559 0.7494; 0.0154 0.7579 0.2509; 0.9845 0.4916 0.0006; 0.9830 0.4880 0.5010; 0.0144 0.2596 0.7488; 0.0153 0.2591 0.2499; 0.7654 0.9917 0.7491; 0.7662 0.9939 0.2527; 0.7371 0.7643 0.0082; 0.7347 0.7589 0.4998; 0.7748 0.4754 0.7431; 0.7653 0.4925 0.2500; 0.7341 0.2583 0.0020; 0.7371 0.2602 0.5014; 0.4842 0.9922 0.9986; 0.4852 0.9939 0.4992; 0.5071 0.7626 0.7457; 0.5144 0.7592 0.2503; 0.4855 0.4917 0.0007; 0.4850 0.4915 0.5009; 0.5157 0.2588 0.7505; 0.5157 0.2594 0.2507; 0.2626 0.9934 0.7492; 0.2653 0.9916 0.2495; 0.2336 0.7584 0.0001; 0.2330 0.7575 0.4994; 0.2659 0.4907 0.7501; 0.2656 0.4911 0.2502; 0.2346 0.2591 0.0002; 0.2348 0.2580 0.4997", "O": "0.8624 0.8546 0.8750; 0.8842 0.8552 0.6255; 0.8661 0.8560 0.3747; 0.8837 0.8566 0.1252; 0.9293 0.5907 0.8224; 0.8172 0.5943 0.5722; 0.9321 0.5910 0.3190; 0.8156 0.5919 0.0689; 0.8698 0.3516 0.8790; 0.8658 0.3563 0.3709; 0.8837 0.3576 0.1248; 0.9343 0.0874 0.8174; 0.8145 0.0854 0.5662; 0.9344 0.0905 0.3197; 0.8166 0.0899 0.0696; 0.6143 0.8859 0.8749; 0.6331 0.8927 0.6257; 0.6155 0.8949 0.3748; 0.6343 0.8965 0.1261; 0.5668 0.6602 0.5718; 0.6828 0.6614 0.3188; 0.5684 0.6612 0.0669; 0.6193 0.3952 0.8743; 0.6306 0.3947 0.6239; 0.6167 0.3951 0.3747; 0.6334 0.3946 0.1247; 0.6835 0.1587 0.8210; 0.5674 0.1597 0.5708; 0.6836 0.1613 0.3168; 0.5653 0.1605 0.0686; 0.3626 0.8574 0.8728; 0.3829 0.8573 0.6230; 0.3656 0.8560 0.3737; 0.3846 0.8563 0.1230; 0.4380 0.5915 0.8196; 0.3183 0.5917 0.5713; 0.4336 0.5908 0.3195; 0.3175 0.5907 0.0695; 0.3677 0.3568 0.8749; 0.3844 0.3557 0.6247; 0.3665 0.3568 0.3748; 0.3840 0.3564 0.1248; 0.4349 0.0887 0.8180; 0.3172 0.0902 0.5692; 0.4337 0.0909 0.3197; 0.3167 0.0902 0.0689; 0.1135 0.8923 0.8739; 0.1341 0.8924 0.6243; 0.1158 0.8936 0.3743; 0.1339 0.8945 0.1240; 0.1839 0.6588 0.8201; 0.0675 0.6579 0.5714; 0.1831 0.6593 0.3197; 0.0664 0.6601 0.0702; 0.1171 0.3957 0.8745; 0.1373 0.3926 0.6244; 0.1163 0.3931 0.3744; 0.1341 0.3943 0.1246; 0.1858 0.1599 0.8213; 0.0694 0.1566 0.5696; 0.1841 0.1600 0.3179; 0.0660 0.1605 0.0685", "N": "0.8830 0.3534 0.6240", "F": "0.6853 0.6590 0.8168"}}, "run_times": ["one phase's search with PET-MAD, and its r²SCAN+rVV10 relaxations in our DFT code, 6 runs (96 atoms): 737 to 1,849 s each on 8 vCPUs (Intel Xeon).", "r²SCAN+rVV10 relaxations and responses to fields and strains, for 3 phases, in our DFT code (96 atoms): 2,817 s on 16 vCPUs (AMD EPYC).", "the phases relaxed again in r²SCAN, in our DFT code, with steps from PET-MAD (96 atoms): 143 s on 8 vCPUs (Intel Xeon).", "r²SCAN relaxations and responses to fields and strains, for 3 phases, in our DFT code (96 atoms): 4,703 s on 16 vCPUs (Intel Xeon).", "the phases relaxed again in PBEsol, in our DFT code, with steps from PET-MAD (96 atoms): 92 s on 8 vCPUs (Intel Xeon).", "PBEsol relaxations and responses to fields and strains, for 3 phases, in our DFT code (96 atoms): 1,107 s on 16 vCPUs (AMD EPYC).", "the phases relaxed again in LDA, in our DFT code, with steps from PET-MAD (96 atoms): 155 s on 8 vCPUs (Intel Xeon).", "LDA relaxations and responses to fields and strains, for 3 phases, in our DFT code (96 atoms): 1,185 s on 16 vCPUs (AMD EPYC).", "HSE06 relaxations and responses to fields and strains, for 3 phases, in our DFT code (96 atoms): 14,964 s on 16 vCPUs (AMD EPYC)."]}